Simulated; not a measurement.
{"formula": "FePd8Al2", "space_group": "C2/m", "property": "magnetic moments under pressure", "method": {"name": "r²SCAN, from cells of slightly less and more volume with the shape and atoms relaxed, at 0 K", "program": "dft", "known_error": "In our tests of r²SCAN on three strongly magnetic metals, the net moment's fall with pressure was within 12% of the measured one in two of them, but three times too small in YFe₂, and in 29 crystals whose d ln m/d ln V was 1 or more, another meta-GGA found no magnetic order in half, and typically differed by a factor of two in the rest."}, "notes": ["The remaining notes are on the crystal's structure and ground state.", "r²SCAN puts the magnetic metals Cr, Fe and Co too low in energy beside many of their compounds, so one that has been made can seem unstable, most of all where that element is among its competing phases.", "r²SCAN can give a metal moments that are too large, or that the real one lacks, and can choose the wrong order."], "structure": {"cell": {"a": 13.496, "b": 4.059, "c": 6.181, "beta": 109.54}, "sites": [["Fe", "2a", 0, 0, 0], ["Pd", "4i", 0.105, 0, 0.4618], ["Pd", "4i", 0.1753, 0, 0.9299], ["Pd", "4i", 0.3453, 0, 0.7848], ["Pd", "4i", 0.4607, 0, 0.2651], ["Al", "4i", 0.284, 0, 0.3438]], "relaxed_in": "r²SCAN", "starting_structure": "a calculated one from the Alexandria database"}, "values": {"log_moment_slope_with_log_volume": 0.15, "hydrostatic_bulk_modulus_GPa": 171}, "ground_state": {"method": "r²SCAN", "program": "dft", "energy_above_hull_meV_per_atom": 35, "magnetic_order": "ferromagnetic"}, "notes_on_the_results": {"notes": ["With 2% less and more volume (steps of 0.02 in ln V), and the shape and atoms relaxed, in the same magnetic order, the pressure changes by +3.61 and −3.24 GPa, which is a bulk modulus of 171 GPa. Each 1% of volume changes a by 0.33%, b by 0.36% and c by 0.34%, and the angles too.", "The integral of the spin density's size, which is 0.41 μB per atom, changes by −0.32% when squeezed and by +0.27% when stretched, so d ln m/d ln V is 0.15. The net moment changes by −0.019 and +0.017 μB per formula unit."]}, "run_times": {"this_property": ["r²SCAN relaxation in a fixed cell, 9 runs (11 atoms, 576 k-points, spin-polarised): from 47 s (2 steps) to 2.2 min (4 steps) on 16 vCPUs (Intel Xeon), summing to 10 min."]}}